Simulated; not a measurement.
{"formula": "ScZrCu2", "space_group": "P4/mmm", "property": "Bader charges", "method": {"name": "r²SCAN, with Bader's analysis of the density", "program": "our DFT code", "known_error": "In our tests on over 100 crystals, our DFT code's and VASP's mean charges of an element differed by 0.01 e in the median, and by about 0.3 e at most, in perchlorates, where our DFT code's match a calculation with all the electrons."}, "notes": ["A Bader charge is not an oxidation state: in a salt it's usually smaller, and in an alloy it also counts how the atoms share the space.", "Our own script averages the atoms' charges, and gives any maximum of the density on a bond between two like atoms of a non-metal or metalloid to those atoms.", "Electrons between the atoms, as in an electride, count as an atom's unless the density has a maximum there.", "The remaining notes are on the crystal's structure and ground state.", "r²SCAN can give a metal moments that are too large, or that the real one lacks, and can choose the wrong order."], "values": {"mean_charges_e": {"Sc": 1.49, "Zr": 1.25, "Cu": -1.37}, "mean_basin_volumes_Å3": {"Sc": 11.5, "Zr": 16.0, "Cu": 20.5}}, "structure": {"cell": {"a": 3.237, "c": 6.54}, "sites": [["Sc", "1a", 0, 0, 0], ["Zr", "1b", 0, 0, 0.5], ["Cu", "2h", 0.5, 0.5, 0.2461]], "relaxed_in": "r²SCAN", "starting_structure": "a calculated one from the Alexandria database"}, "ground_state": {"method": "r²SCAN", "program": "our DFT code", "energy_above_hull_meV_per_atom": 36, "magnetic_order": "antiferromagnetic"}, "notes_on_the_results": {"notes": ["The remaining notes are on the crystal's structure and ground state.", "The crystal's relaxation began in space group Pmmm with 4 atoms in the primitive cell, and ended within 0.03 Å of the higher symmetry of space group P4/mmm."]}, "run_times": {"this_property": ["Our DFT code, r²SCAN single point with Bader charges (8 atoms, 1,536 k-points, spin-polarised): 30 s on 16 vCPUs (AMD EPYC)."]}}